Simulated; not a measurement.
{"formula": "Ag3TcBr7", "space_group": "Cm", "property": "band gap", "method": {"name": "HSE06, without phonons or spin–orbit coupling", "program": "dft", "known_error": "In our one test on a magnet of a 4d or 5d metal HSE06's gap was about 2 eV wider than the measured one, and in 44 magnetic insulators of 3d metals it missed by 0.7 eV on average."}, "notes": ["Whether the gap is direct is judged in the zone of the magnetic cell, which is twice as large as the crystal's primitive cell and folds its bands.", "The remaining notes are on the crystal's structure and ground state.", "r²SCAN+rVV10 can choose the wrong magnetic order, or give one to a crystal that really has none."], "caution": "The crystal's structure or ground state is in some doubt; see the notes after the results.", "structure": {"cell": {"a": 10.602, "b": 9.144, "c": 6.579, "beta": 103.08}, "sites": [["Ag", "2a", 0, 0, 0], ["Ag", "4b", 0.0124, 0.2233, 0.6249], ["Tc", "2a", 0.6202, 0, 0.2112], ["Br", "2a", 0.1643, 0, 0.7478], ["Br", "2a", 0.4749, 0, 0.4743], ["Br", "2a", 0.7405, 0, 0.928], ["Br", "4b", 0.2558, 0.3024, 0.4117], ["Br", "4b", 0.4671, 0.195, 0.0215]], "relaxed_in": "r²SCAN+rVV10", "starting_structure": "a calculated one from the Alexandria database"}, "values": {"band_gap_eV": 1.96, "gap_type": "direct", "least_direct_gap_eV": 1.96}, "ground_state": {"method": "r²SCAN+rVV10", "program": "dft", "energy_above_hull_meV_per_atom": 76, "band_gap_eV": 1.16, "magnetic_order": "antiferromagnetic"}, "notes_on_the_results": {"notes": ["The remaining notes are on the crystal's structure and ground state.", "The crystal's relaxation moved far from the starting structure."]}, "run_times": {"this_property": ["HSE06 single point with band energies (22 atoms, 16 k-points, bands at 4 k-points, spin-polarised): 1.8 min on 32 vCPUs (Intel Xeon)."]}}